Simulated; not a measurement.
{"formula": "Cu5ZnSi", "space_group": "Cmcm", "property": "orbital make-up of the electronic states", "method": {"name": "r²SCAN, with Löwdin's projections of the states", "program": "our DFT code", "known_error": "In our tests on 61 crystals, our DFT code and VASP agreed within 0.05 eV on a centre and 1 point on a share nine times in ten, but another choice of orbitals often changes a share by 10 to 60% of itself, and typically moves a centre by 0.1 eV, or by 0.3 for an early metal's d and 0.7 for a metal's p."}, "notes": ["Our DFT code projects the states on free atoms' orbitals, made orthogonal by Löwdin's method, and our own script averages over energy, so counts and shares are approximate.", "A shell's centre is the mean energy of the middle 80% of its filled states, over all its element's atoms, and its marks are the means around their 10% and 90% points. Its count includes its share of the bonds, so a formally empty shell has one too.", "In our tests against measurement (in arXiv:1505.05245 and arXiv:2007.11150), r²SCAN put the d states of Zn and Cd 1.6 to 3.2 eV too high.", "Energies are from the Fermi level, and states are counted down to −12 eV, or −17 for Zn 3d and Si 3p. A shell may have gaps between its marks, so its centre is a mean and needn't be a level. Weight in a distant band can pull a mark far out, and the centre too.", "Densities of states are of both spins, and are converged to about 5%, except beside narrow peaks and in dips. Those at the Fermi level are averaged over about 0.1 eV, so beside a steep edge they take in its tail."], "caution": "Some of these results are doubtful; see the notes after them.", "values": {"filled_shells": {"Cu 3d": {"electrons_per_atom": 9.8, "centre_eV": -3.51, "lower_mark_eV": -5.0, "upper_mark_eV": -2.4}, "Zn 3d": {"electrons_per_atom": 10.0, "centre_eV": -7.77, "lower_mark_eV": -8.0, "upper_mark_eV": -7.1}, "Si 3p": {"electrons_per_atom": 3.6, "centre_eV": -4.41, "lower_mark_eV": -7.5, "upper_mark_eV": -0.8}}, "states_at_the_fermi_level_per_eV_per_atom": 0.2, "mean_states_per_eV_per_atom_in_ranges_from_the_fermi_level": {"−1.5 to 0 eV": 0.32, "−0.3 to 0 eV": 0.22, "0 to 0.3 eV": 0.2, "0 to 1.5 eV": 0.21}, "shares_at_the_fermi_level_percent": {"Cu 3d": 23, "Si 3p": 21, "the rest": 56}, "states_at_the_fermi_level_per_eV_per_atom_of_its_element": {"Cu 3d": 0.064, "Zn 3d": 0.004, "Si 3p": 0.29}}, "structure": {"cell": {"a": 6.602, "b": 5.424, "c": 9.652}, "sites": [["Cu", "4c", 0, 0.0689, 0.25], ["Cu", "16h", 0.2057, 0.3494, 0.111], ["Zn", "4c", 0, 0.6345, 0.25], ["Si", "4a", 0, 0, 0]], "relaxed_in": "r²SCAN", "starting_structure": "a calculated one from the Alexandria database"}, "ground_state": {"method": "r²SCAN", "program": "our DFT code", "energy_above_hull_meV_per_atom": 62, "magnetic_order": "none"}, "notes_on_the_results": {"notes": ["Within 1.5 eV of the Fermi level the density of states, per eV and atom and averaged over about 0.1 eV, is highest (0.45) at the lower end of that range. Within 1.5 eV of the Fermi level it is lowest (0.20) at the Fermi level.", "The rest of the states lies in shells that aren't named, such as most elements' outer s, or in no orbital, as between the atoms. At the Fermi level it is so large that the named shells are a poor description. Most metals' empty p shells aren't projected on, so their neighbours' counts and shares take in part of that weight."]}, "run_times": {"this_property": ["Our DFT code, r²SCAN single point with density of states (14 atoms, 324 k-points, 1,792-point k-mesh for the density of states): 34 s on 16 vCPUs (AMD EPYC)."]}}